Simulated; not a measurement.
{"formula": "Ba2NiIrO6", "space_group": "Fm-3m", "property": "infrared spectrum", "method": {"name": "r²SCAN+U (U = 2.4 eV on Ni), from the harmonic vibrations at Γ and the Born charges, with those charges from Berry phases, and with the electronic permittivity in HSE06", "program": "dft", "known_error": "In our tests of r²SCAN on 200 measured infrared and Raman lines of 41 crystals, half of the frequencies were within 1.6% and nine in ten within 7%, soft ones worst, but no intensity was compared with a measurement; none of those tests was on a magnet."}, "notes": ["In our tests HSE06's electronic permittivity was 5% below the measured one in MnO, and 7 to 25% below PBEsol+U's in four oxides.", "By symmetry, the optical modes are A1g + Eg + 2T2g, seen in Raman spectra alone; 4T1u, seen in infrared spectra alone; and T1g + T2u, seen in neither.", "Only a few kinds of bond are examined in naming a mode's motion, so it may also stretch others.", "The magnetic order has less symmetry than the atoms, and the modes are averaged over its domains, so any splitting that it causes is left out.", "The lines are at their harmonic, transverse frequencies. Stability away from Γ wasn't calculated. Intensities are areas, averaged over directions and for a mole of the formula as it's written. A relative one has the largest as 100, and is null where symmetry forbids the line. Only the main shares of the kinetic energy are given.", "The values leave out spin–orbit coupling.", "The remaining notes are on the crystal's structure and ground state.", "With spin–orbit coupling a gap in r²SCAN+U is usually too narrow, so it needn't be nearer the real one than the gap without.", "The magnetic orders were compared without spin–orbit coupling, which is strong on Ir, and can change which is lowest.", "r²SCAN+U can choose the wrong magnetic order, or give one to a crystal that really has none."], "caution": "The crystal's structure or ground state is in some doubt; see the notes after the results.", "structure": {"cell": {"a": 8.056}, "sites": [["Ba", "8c", 0.25, 0.25, 0.25], ["Ni", "4a", 0, 0, 0], ["Ir", "4b", 0.5, 0.5, 0.5], ["O", "24e", 0.2591, 0, 0]], "relaxed_in": "r²SCAN+U (U = 2.4 eV on Ni)", "starting_structure": "a calculated one from the Alexandria database"}, "values": {"infrared_active_lines": 4, "strongest_line_cm-1": 573, "its_intensity_km_per_mol": 4970, "total_intensity_km_per_mol": 9621, "highest_polar_longitudinal_frequency_cm-1": 690, "lines": [{"frequency_cm-1": 124, "symmetry": "T2g", "relative_intensity": null, "raman_active": true, "kinetic_energy": "Ba 100%"}, {"frequency_cm-1": 134, "symmetry": "T1u", "relative_intensity": 9, "raman_active": false, "kinetic_energy": "Ba 56%, Ir 28%"}, {"frequency_cm-1": 138, "symmetry": "T1g", "relative_intensity": null, "raman_active": false, "kinetic_energy": "O 100%"}, {"frequency_cm-1": 206, "symmetry": "T1u", "relative_intensity": 29, "raman_active": false, "kinetic_energy": "Ni 83%"}, {"frequency_cm-1": 286, "symmetry": "T2u", "relative_intensity": null, "raman_active": false, "kinetic_energy": "O 100%"}, {"frequency_cm-1": 337, "symmetry": "T1u", "relative_intensity": 56, "raman_active": false, "kinetic_energy": "O 73%, Ir 26%"}, {"frequency_cm-1": 372, "symmetry": "T2g", "relative_intensity": null, "raman_active": true, "kinetic_energy": "O 100%"}, {"frequency_cm-1": 548, "symmetry": "Eg", "relative_intensity": null, "raman_active": true, "kinetic_energy": "O 100%", "motion": "stretches Ir–O"}, {"frequency_cm-1": 573, "symmetry": "T1u", "relative_intensity": 100, "raman_active": false, "kinetic_energy": "O 93%", "motion": "stretches Ir–O"}, {"frequency_cm-1": 730, "symmetry": "A1g", "relative_intensity": null, "raman_active": true, "kinetic_energy": "O 100%", "motion": "stretches Ir–O"}]}, "ground_state": {"method": "r²SCAN+U", "program": "dft", "energy_above_hull_meV_per_atom": 0, "magnetic_order": "antiferromagnetic"}, "notes_on_the_results": {"notes": ["The Born charges, as means over directions and each element's atoms, are 2.81 for Ba, 3.22 for Ni, 6.11 for Ir and −2.49 for O. A line's dipole needn't follow from the mean Born charges, since their principal values run from −4.09 to −1.69 for O. A flat surface's strongest phonon polariton, at which the permittivity is −1, lies at 671 cm⁻¹.", "The remaining notes are on the crystal's structure and ground state.", "In its magnetic order, a distortion shifts atoms by up to 0.01 Å, which is averaged out in the structure that is given.", "The ground state's band edges weren't searched for again with spin–orbit coupling, so its gap with that may be too wide.", "The crystal has moments on Ir, which has no U, and in our tests on such compounds the gap in r²SCAN+U was typically a third of HSE06's."]}, "run_times": {"this_property": ["r²SCAN+U finite-difference Γ-point phonons with their ground state (40 atoms, 80 k-points, spin-polarised): 19 min on 16 vCPUs (AMD EPYC).", "r²SCAN+U single point with Berry-phase polarisation, 23 runs (40 atoms, 140 k-points, spin-polarised): 39 s to 3.5 min each on 16 vCPUs, summing to 53 min.", "HSE06 single point (40 atoms, 16 k-points, spin-polarised): 93 s on 16 vCPUs (AMD EPYC).", "HSE06 DFPT permittivity and Born charges with their ground state (40 atoms, 16 k-points, spin-polarised): 81 min on 32 vCPUs (Intel Xeon).", "Together these used 63 vCPU-hours."]}}